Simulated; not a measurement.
{"formula": "Y2NiS", "space_group": "Cmcm", "property": "relaxed structure and formation energy", "method": {"name": "r²SCAN", "program": "dft", "known_error": "On compounds other than oxides and halides in our tests, it missed measured formation enthalpies by 0.06 eV per atom and volumes by 1.6% on average. Its competing phases and elements may have used any of our builds. Put on one zero, their energies agreed within 0.13 meV per atom in nine of ten, but about one magnetic run in fifty ended in another state."}, "notes": ["A learned potential took the relaxation's first steps, and DFT finished it. No distortion of lower symmetry was looked for, except any that an order of spins or orbitals brings, so the crystal may be unstable against one.", "The hull is built from a list of measured and predicted phases of these elements, in the same method. Most of those were relaxed by a learned potential and then loosely by DFT, which in a few left the potential's cell as it was.", "In our tests the cohesive energies of 22 transition metals missed by 0.4 eV per atom on average, and a compound carries its elements' errors in proportion.", "The states at the Fermi level are averaged over about 0.1 eV.", "A label such as Y1 counts that element's sites, in the structure's order.", "Our list of phases has no other structure of this formula, so none was compared."], "values": {"formation_energy_eV_per_atom": -1.323, "energy_above_hull_meV_per_atom": 11, "cohesive_energy_eV_per_atom": 5.29, "band_gap_eV": 0.0, "states_at_fermi_level_per_eV_per_atom": 0.65, "unenhanced_sommerfeld_coefficient_mJ_per_K2_per_mol_of_atoms": 1.54, "density_g_per_cm3": 5.34, "volume_Å3_per_atom": 20.88, "magnetic_order": "none", "dimensions_of_bonding": 3, "is_polar": false, "nearest_neighbours_Å": {"Ni–Ni": 2.46, "Y–S": 2.74}, "neighbours": {"Y1": "1 S at 2.78 Å, 6 Ni (4 at 2.84 and 2 at 2.93 Å) and 2 Y at 3.54 Å", "Y2": "5 S (1 at 2.74 and 4 at 2.75 Å) and 1 Ni at 3.33 Å [YS₅ square pyramid]", "Ni": "2 Ni at 2.46 Å (106° apart) and 7 Y (4 at 2.84, 2 at 2.93 and 1 at 3.33 Å)", "S": "6 Y (1 at 2.74, 4 at 2.75 and 1 at 2.78 Å) [SY₆ octahedron, angles 86 to 94°]"}, "lowest_mixture_of_other_formulas": [{"formula": "Y6NiS5", "space_group": "C2/m", "share_of_atoms": 0.6, "formation_energy_eV_per_atom": -1.974, "structure_is_from": "Alexandria"}, {"formula": "YNi", "space_group": "Pnma", "share_of_atoms": 0.4, "formation_energy_eV_per_atom": -0.374, "structure_is_from": "the Materials Project"}], "energy_above_that_mixture_meV_per_atom": 11}, "structure": {"cell": {"a": 3.836, "b": 22.123, "c": 3.937}, "sites": [["Y", "4c", 0, 0.0665, 0.25], ["Y", "4c", 0, 0.3162, 0.25], ["Ni", "4c", 0, 0.4665, 0.25], ["S", "4c", 0, 0.1921, 0.25]], "relaxed_in": "r²SCAN", "before_relaxation": {"source": "a calculated one from the Alexandria database", "space_group": "Cmcm", "cell": {"a": 3.847, "b": 22.214, "c": 3.95}, "sites": [["Y", "4c", 0, 0.067, 0.25], ["Y", "4c", 0, 0.3154, 0.25], ["Ni", "4c", 0, 0.4662, 0.25], ["S", "4c", 0, 0.1919, 0.25]]}}, "notes_on_the_results": {"notes": ["Through its 1 S, Y1 shares corners with 5 Y (Y–S–Y 86 to 180°). Through its 5 S, Y2 shares edges with 8 Y, and corners with 9 Y (Y–S–Y 86 to 180°). That count leaves out Ni.", "The formation energy is relative to hcp Y (ferromagnetic in r²SCAN, unlike the real metal; the moments lower that metal by about 40 meV per Y atom), ferromagnetic fcc Ni and orthorhombic S₈.", "The relaxed crystal is itself among the listed phases, one from Alexandria.", "No lower state came from starting with parallel or opposed spins."]}, "run_times": {"relaxation_and_ground_state": ["The learned potential PET-OMat, first guess at the structure, which DFT may not use (8 atoms): 6 s on 4 vCPUs (AMD EPYC).", "r²SCAN single point, 9 runs (8 atoms): from 9 s (243 k-points, light settings) to 36 s (243 k-points, spin-polarised, light settings) on 4 vCPUs (AMD EPYC), summing to 2.7 min.", "r²SCAN single point, 4 runs (16 atoms, spin-polarised, light settings): from 13 s (100 k-points) to 23 s (120 k-points) on 16 vCPUs (AMD EPYC), summing to 72 s.", "r²SCAN relaxation, 2 runs (8 atoms): 10 s (240 k-points, 6 steps) and 13 s (640 k-points, 4 steps) on 16 vCPUs (AMD EPYC).", "r²SCAN single point with band energies (8 atoms, 280 k-points, bands at 270 k-points): 13 s on 16 vCPUs (AMD EPYC).", "Together these used 40 vCPU-minutes."]}}